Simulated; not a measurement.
{"conductor": "NbAs (TaAs type)", "space_group": "I4_1md (109)", "shape": "a free-standing (112) film whose faces are the two unlike sides of one cut, with the upper ending in Nb", "atoms_in_the_bare_cut's_repeat": "Nb6As6", "cover_on_the_upper_face": "H", "nominal_thickness_nm_at_r²SCAN's_lattice": 0.68, "series": ["The (112) films of NbAs (TaAs type) whose faces are the two unlike sides of one cut, with the upper ending in Nb, with H on the upper face", "Covers on the 0.68 nm (112) film of NbAs (TaAs type) whose faces are the two unlike sides of one cut, with the upper ending in Nb"], "about": "The ballistic conductance counts the channels that are open along the current, with the atoms at rest. It's the most that this perfect periodic structure could pass, with ideal contacts, and isn't a resistivity: a real line conducts far less once it's longer than a mean free path, and roughness can scatter its surface's states most.", "method": "Plane-wave PAW DFT in VASP, in r²SCAN, PBEsol and RPBE, at 450 eV, with the datasets H, As and Nb_pv, about 13 Å of vacuum and no dipole correction. The structure is r²SCAN's, and in PBEsol and RPBE it's scaled evenly to that method's own bulk volume, without being relaxed again. The self-consistent run, which gives the work function, has a Gaussian smearing of 0.06 eV, and k-points that span 60 Å or more. In its fixed potential we took the bands and their slopes at 216 k-points in r²SCAN. Our own script then continued each level linearly across its cell of that mesh, found the chemical potential at 300 K, and averaged the number of open channels over the electrons' energies. The bulk's values are calculated likewise, along the same direction, with our tests' finer mesh and shorter step, which may still leave them a few per cent too high. The nominal thickness is that of a layer that holds the conductor's atoms at the bulk's mean volume for an atom. The adsorption energy is over the bare film and half of a molecule of H2, at 0 K and with no zero-point energy, so a negative one binds. 1 fΩ m² is 10⁻¹⁵ Ω m², and one quantum is 77.5 µS.", "structure_found_by": "It's a flat cut through the crystal. It keeps r²SCAN's bulk lattice along its plane, in the shortest repeat. PBEsol relaxed all its atoms, both as cut and from a shaken start with no symmetry. The shaken one ended no lower, to within 5 meV, so r²SCAN then relaxed the other. Longer repeats and other packings weren't searched, so it needn't be the lowest form, and a real film might reconstruct or break up. One H atom in each repeat was then set on the upper face at 6 places in turn, and the whole film was shaken and relaxed in PBEsol. Those ended up to 1.52 eV apart, and r²SCAN relaxed the lowest, in any symmetry that it nearly had and that cost it no energy. Other coverages, other orders and starts beneath the face weren't tried. The cover has one atom in each repeat of the bare film, or 3.2 per nm². It's perfectly ordered, so it changes the bands but scatters nothing. Its atoms lie 4.9 Å apart, in rows that are 6.4 Å apart and run at 0° to [1-10] and 90° to [11-1]. r²SCAN's relaxation has 0.1 eV of smearing, and k-points that span 40 Å or more. With those it also tried a start with parallel moments and one with mixed signs. The cell is 0.088 eV lower with moments, so it was relaxed again with them, and the other methods start from those. Each method's final run also started from larger moments, whose state is taken, with no further relaxation, if it's over 3 meV lower. Another magnetic order may be lower still. The bare film, with which it's compared, is magnetic.", "tests": "Our sums gave free electrons' exact conductance within 1% in one, two and three dimensions, but they can miscount at a node or a small gap, usually upwards, unless the mesh there is very fine. Several metals' bulk conductances are within about 1% of those that a second code, our DFT code, gave by another method, and CoSi's and CuAl2's within 3%. A finer mesh moved most tested bulks' by at most about 1%. In seven films, of Cu, Ru, Mo, NiAl, MoP, CoSi and NbAs, a cutoff of 600 eV, 5 Å more vacuum, denser k-points or a finer mesh for the bands moved r²SCAN's conductance by at most 1.1%, its excess energy by 0.4% and its work function by 0.03 eV (0.7%). ", "lab_check": "The conductance hasn't been checked against measurements. The work functions missed our check, on 24 clean faces of ten elements, in films of 1.5 nm or more, against Derry, Kern and Worth's recommended values (as arXiv:1902.07811 quotes them). On average r²SCAN's were 0.28 eV (5.9%) off, PBEsol's 0.20 eV (4.2%) and RPBE's 0.41 eV (8.7%), mostly too low, where our mark was 5%. Their changes between faces were 38 to 43% off, against a mark of 35%, though about 89% had the right sign.", "doubts": ["Some of these results are doubtful; see the notes after them."], "results": {"r²SCAN": {"ballistic_conductance_along": {"[1-10]": {"in_quanta_of_2e2_over_h_per_nm_of_width": 0.161, "per_area_of_the_cross_section_per_fOhm_m2": 0.0183, "the_bulk's_per_fOhm_m2": 0.0521, "over_the_bulk's": 0.352, "over_the_bare_film's": 0.697, "quanta_with_the_chemical_potential_shifted_by_eV": {"-0.2": 1.57, "-0.1": 0.834, "+0.1": 1.18, "+0.2": 2.01}, "percent_in_the_up_spin": 81, "conductivity_over_the_bulk's_if_all_states_had_one_lifetime": 0.0848}, "[11-1]": {"in_quanta_of_2e2_over_h_per_nm_of_width": 0.197, "per_area_of_the_cross_section_per_fOhm_m2": 0.0224, "the_bulk's_per_fOhm_m2": 0.0291, "over_the_bulk's": 0.771, "over_the_bare_film's": 0.522, "quanta_with_the_chemical_potential_shifted_by_eV": {"-0.2": 1.55, "-0.1": 0.89, "+0.1": 1.18, "+0.2": 2.24}, "percent_in_the_up_spin": 84, "conductivity_over_the_bulk's_if_all_states_had_one_lifetime": 0.397}}, "density_of_states_at_the_chemical_potential_per_eV_and_atom_of_the_conductor": 0.0726, "the_bulk's_density_of_states": 0.0445, "mean_of_the_two_faces'_work_functions_eV": 4.3, "adsorption_energy_eV_per_atom": -0.86, "moments_in_the_atoms'_spheres_muB": {"least": -0.04, "most": 0.8, "sum": 2.41}}, "PBEsol": {"lengths_scaled_by": 0.9915, "ballistic_conductance_along": {"[1-10]": {"in_quanta_of_2e2_over_h_per_nm_of_width": 3.14, "per_area_of_the_cross_section_per_fOhm_m2": 0.361, "the_bulk's_per_fOhm_m2": 0.0565, "over_the_bulk's": 6.38, "over_the_bare_film's": 0.882, "quanta_with_the_chemical_potential_shifted_by_eV": {"-0.2": 1.67, "-0.1": 2.6, "+0.1": 3.54, "+0.2": 2.69}, "percent_in_the_up_spin": 59, "conductivity_over_the_bulk's_if_all_states_had_one_lifetime": 2.23}, "[11-1]": {"in_quanta_of_2e2_over_h_per_nm_of_width": 3.04, "per_area_of_the_cross_section_per_fOhm_m2": 0.35, "the_bulk's_per_fOhm_m2": 0.0316, "over_the_bulk's": 11.1, "over_the_bare_film's": 0.834, "quanta_with_the_chemical_potential_shifted_by_eV": {"-0.2": 1.43, "-0.1": 2.57, "+0.1": 2.72, "+0.2": 2.07}, "percent_in_the_up_spin": 52, "conductivity_over_the_bulk's_if_all_states_had_one_lifetime": 5.39}}, "density_of_states_at_the_chemical_potential_per_eV_and_atom_of_the_conductor": 1.06, "the_bulk's_density_of_states": 0.0483, "mean_of_the_two_faces'_work_functions_eV": 4.32, "adsorption_energy_eV_per_atom": -1.07, "moments_in_the_atoms'_spheres_muB": {"least": 0.0, "most": 0.22, "sum": 0.6}}, "RPBE": {"lengths_scaled_by": 1.0074, "ballistic_conductance_along": {"[1-10]": {"in_quanta_of_2e2_over_h_per_nm_of_width": 0.976, "per_area_of_the_cross_section_per_fOhm_m2": 0.11, "the_bulk's_per_fOhm_m2": 0.0556, "over_the_bulk's": 1.99, "over_the_bare_film's": 1.16, "quanta_with_the_chemical_potential_shifted_by_eV": {"-0.2": 1.75, "-0.1": 1.56, "+0.1": 1.6, "+0.2": 2.59}, "percent_in_the_up_spin": 55, "conductivity_over_the_bulk's_if_all_states_had_one_lifetime": 0.517}, "[11-1]": {"in_quanta_of_2e2_over_h_per_nm_of_width": 0.912, "per_area_of_the_cross_section_per_fOhm_m2": 0.103, "the_bulk's_per_fOhm_m2": 0.0312, "over_the_bulk's": 3.31, "over_the_bare_film's": 0.777, "quanta_with_the_chemical_potential_shifted_by_eV": {"-0.2": 1.63, "-0.1": 1.34, "+0.1": 1.67, "+0.2": 2.54}, "percent_in_the_up_spin": 56, "conductivity_over_the_bulk's_if_all_states_had_one_lifetime": 1.52}}, "density_of_states_at_the_chemical_potential_per_eV_and_atom_of_the_conductor": 0.462, "the_bulk's_density_of_states": 0.0529, "mean_of_the_two_faces'_work_functions_eV": 4.14, "adsorption_energy_eV_per_atom": -0.74, "moments_in_the_atoms'_spheres_muB": {"least": -0.02, "most": 0.68, "sum": 2.16}}, "PBEsol+SOC": {"no_result": "It's magnetic in PBEsol, and we added spin–orbit coupling only where there are no moments."}}, "agreement_on_the_conductance_per_area": {"[1-10]": {"range_across_methods_as_percent_of_their_mean": 210, "it_is": "above the bulk's in some methods, and below it in others"}, "[11-1]": {"range_across_methods_as_percent_of_their_mean": 207, "it_is": "above the bulk's in some methods, and below it in others"}}, "inside_the_film": {"about": "In r²SCAN. The shares of the conductance along [1-10] weigh each state by its projections on the atoms' spheres, which favour d orbitals.", "layers": 6, "spacings_of_the_top_layers_in_the_bulk_and_here_A": [[0.372, 0.029], [1.893, 2.069], [0.372, 0.396]], "the_cover": {"atoms_per_nm2": 3.2, "height_over_the_conductor's_highest_atom_A": 0.95, "bonds_within_1.25_times_its_shortest_A": {"Nb": [1.93, 1.97]}, "percent_of_the_conductance": 0.2}, "percent_of_the_conductance_by_layer_from_the_top": [["Nb2", 44.2], ["As2", 3.9], ["Nb2", 21.1], ["As2", 2.2], ["Nb2", 26.1], ["As2", 2.4]]}, "structure_in_r²SCAN": {"repeat_A": [[4.9062, 0.0, 0.0], [0.0, 6.3826, 0.0]], "currents'_directions": {"[1-10]": [1.0, 0.0, 0.0], "[11-1]": [0.0, -1.0, 0.0]}, "atoms_A": [["As", 3.829, 2.227, 7.264], ["As", 2.368, 5.417, 7.261], ["Nb", 1.354, 1.347, 7.85], ["Nb", -0.063, 4.549, 7.84], ["As", 1.258, 3.232, 9.614], ["As", 0.03, 0.041, 9.63], ["Nb", 3.695, 2.322, 10.018], ["Nb", 2.493, 5.513, 10.018], ["As", 3.662, 4.1, 12.062], ["As", 2.536, 0.939, 12.111], ["Nb", 1.213, 3.255, 12.11], ["Nb", 0.111, -0.089, 12.122], ["H", 1.183, 4.936, 13.067]], "their_moments_muB": [-0.03, -0.03, 0.76, 0.8, -0.02, -0.03, 0.0, -0.04, -0.01, -0.02, 0.42, 0.6, -0.01]}, "notes_on_the_results": {"doubts": ["It has moments in r²SCAN, unlike the bulk in these runs. r²SCAN tends to overestimate a metal's moments, so they may be too large or spurious.", "The methods differ by over half on the largest moment, which is part of their spread.", "In r²SCAN it has a gap, so only thermal carriers conduct, and their number is very unsure, as these functionals usually underestimate gaps. The work function is then counted from within that gap.", "In RPBE the conductance changes by over half within 0.1 eV of the chemical potential, so a small error in the levels would move it much."]}, "run_times": ["r²SCAN relaxation of a bulk crystal, in VASP, 2 runs (4 atoms): 49 to 277 s each on 16 vCPUs (AMD EPYC).", "r²SCAN bands of a bulk crystal, in VASP (4 atoms): 8,225 s on 32 vCPUs (AMD EPYC).", "PBEsol relaxation of a bulk crystal, in VASP, 2 runs (4 atoms): 22 to 97 s each on 16 vCPUs (AMD EPYC, Intel Xeon).", "PBEsol bands of a bulk crystal, in VASP (4 atoms): 2,937 s on 32 vCPUs (AMD EPYC).", "RPBE relaxation of a bulk crystal, in VASP, 2 runs (4 atoms): 27 to 112 s each on 16 vCPUs (AMD EPYC, Intel Xeon).", "RPBE bands of a bulk crystal, in VASP (4 atoms): 5,113 s on 32 vCPUs (AMD EPYC).", "PBEsol bands with spin–orbit coupling of a bulk crystal, in VASP (4 atoms): 16,429 s on 32 vCPUs (AMD EPYC).", "PBEsol relaxation of a film, in VASP, 9 runs (12 to 13 atoms): 234 to 1,808 s each on 16 vCPUs (AMD EPYC, Intel Xeon).", "r²SCAN relaxation of a film, in VASP, 4 runs (12 to 13 atoms): 1,527 to 3,307 s each on 16 vCPUs (AMD EPYC, Intel Xeon).", "r²SCAN single point of a film, in VASP, 7 runs (12 to 13 atoms): 860 to 2,266 s each on 16 vCPUs (AMD EPYC, Intel Xeon).", "r²SCAN bands of a film, in VASP, 2 runs (12 to 13 atoms): 5,995 to 8,225 s each on 16 vCPUs (AMD EPYC).", "r²SCAN single point of a bulk crystal, in VASP (4 atoms): 578 s on 16 vCPUs (AMD EPYC).", "PBEsol bands of a film, in VASP, 2 runs (12 to 13 atoms): 2,279 to 5,322 s each on 16 vCPUs (AMD EPYC, Intel Xeon).", "PBEsol single point of a film, in VASP, 3 runs (12 to 13 atoms): 446 to 878 s each on 16 vCPUs (AMD EPYC, Intel Xeon).", "PBEsol single point of a bulk crystal, in VASP (4 atoms): 184 s on 16 vCPUs (AMD EPYC).", "RPBE bands of a film, in VASP, 2 runs (12 to 13 atoms): 2,090 to 4,530 s each on 16 vCPUs (AMD EPYC).", "RPBE single point of a film, in VASP, 3 runs (12 to 13 atoms): 448 to 1,649 s each on 16 vCPUs (AMD EPYC, Intel Xeon).", "RPBE single point of a bulk crystal, in VASP (4 atoms): 265 s on 16 vCPUs (AMD EPYC).", "PBEsol relaxation of a film, in VASP, which ended unfinished, 4 runs (13 atoms): 2,168 to 3,273 s each on 16 vCPUs (AMD EPYC).", "r²SCAN relaxation of a film, in VASP, which ended unfinished (13 atoms): 6,340 s on 16 vCPUs (AMD EPYC).", "r²SCAN relaxation of a molecule, in VASP, 2 runs (2 atoms): 26 to 31 s each on 16 vCPUs (AMD EPYC).", "r²SCAN single point of a molecule, in VASP (2 atoms): 12 s on 16 vCPUs (AMD EPYC).", "PBEsol relaxation of a molecule, in VASP, 2 runs (2 atoms): 6 to 11 s each on 16 vCPUs (AMD EPYC, Intel Xeon).", "PBEsol single point of a molecule, in VASP (2 atoms): 7 s on 16 vCPUs (AMD EPYC).", "RPBE relaxation of a molecule, in VASP, 2 runs (2 atoms): 6 to 25 s each on 16 vCPUs (AMD EPYC).", "RPBE single point of a molecule, in VASP (2 atoms): 8 s on 16 vCPUs (AMD EPYC)."]}